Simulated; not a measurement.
{"formula": "Ti3WIr2", "space_group": "Cmmm", "property": "surface energy and work function", "of": {"face": "(1 3 0)", "terminations": ["2 Ti (out of 3 Ti), with WIr2 at 1.54 Å beneath it as cut", "Ti (out of 3 Ti), with WIr2 at 1.53 Å beneath it as cut"]}, "method": {"name": "r²SCAN on a slab", "program": "dft", "known_error": "In our r²SCAN tests, work functions were 0.2 eV too low on average and up to 0.7 (37 faces of 16 crystals), and five elements' mean surface energies within 21% of measurement; compounds' are untested."}, "notes": ["The surface stress is rough: in our test on one face of a metal, it went from 0.8 to 1.9 N/m with the mesh and the thickness.", "The cut shares one plane's atoms unevenly between the two sides, and a face that ends in a whole plane can have very different values.", "The cut breaks 34.5 Ti–Ir (2.70 to 2.71 Å), 17.2 Ti–Ti (3.09 to 3.15 Å), 6.9 Ti–W (2.69 Å), 6.9 W–Ir (3.13 Å) and 3.4 Ir–Ir (3.08 Å) bonds per nm², for the two new faces together.", "The slab's two sides differ, so its energy and stress are their means, and any pair of numbers is in the order of the terminations.", "The slab is bare and stoichiometric. A learned potential (PET-OMat) chose its cut and starting positions, from which r²SCAN relaxed it, with its middle held. A reconstruction may have been missed, and no other thickness was tried.", "The values leave out spin–orbit coupling."], "values": {"mean_surface_energy_J_per_m2": 3.15, "work_function_eV": [3.14, 3.65], "mean_tensile_surface_stress_averaged_over_directions_N_per_m": 2.9, "outer_atoms_move_out_from_slab_middle_A": [{"Ti": -0.12}, {"Ti": -0.16}]}, "structure": {"cell": {"a": 4.403, "b": 13.183, "c": 3.109}, "sites": [["Ti", "2a", 0, 0, 0], ["Ti", "4i", 0, 0.3357, 0], ["W", "2c", 0.5, 0, 0.5], ["Ir", "4j", 0, 0.1683, 0.5]], "relaxed_in": "r²SCAN", "starting_structure": "a guess, made by putting other elements into another crystal's structure, and relaxing or resizing it with learned potentials", "slab": {"atoms": 30, "thickness_A": 15.6, "surface_cell": {"a": 3.11, "b": 9.33, "gamma": 90.0}}}, "ground_state": {"method": "r²SCAN", "program": "dft", "energy_above_hull_meV_per_atom": 0, "magnetic_order": "none"}, "notes_on_the_results": {"notes": ["Another cut of this face gives 3.22 J/m², as the mean of its two sides.", "Another cut of this face gives 3.14 J/m²."]}, "run_times": {"this_property": ["The learned potential PET-OMat, first guess at the structure, which DFT may not use (6 atoms): 8 s on 4 vCPUs (AMD EPYC).", "The learned potential PET-OMat, screening and relaxations of candidate slabs, 3 runs (at most 112 atoms): from 29 s (1 face) to 4.2 min (13 faces) on 16 vCPUs (AMD EPYC), summing to 6.5 min.", "r²SCAN relaxation in a fixed cell, 7 runs (cell with vacuum): from 10 s (12 atoms, 108 k-points, 6 steps) to 3.1 min (30 atoms, 48 k-points, 6 steps) on 16 vCPUs, summing to 10 min.", "r²SCAN single point (12 atoms, 234 k-points, cell with vacuum): 59 s on 4 vCPUs (Intel Xeon).", "r²SCAN single point, 12 runs: from 9 s (6 atoms, 2,268 k-points) to 2.7 min (60 atoms, 54 k-points, cell with vacuum) on 16 vCPUs, summing to 13 min.", "Together these used 8.0 vCPU-hours.", "These runs were for 7 cuts of its faces together."]}}